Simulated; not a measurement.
{"material": "Hf0.5Zr0.5O2 with Ce on 12.5% of the cation sites, as a (111) film at +2% biaxial strain", "wanted": "its permittivity, stiffness and piezoelectric constants", "series": ["Hf0.5Zr0.5O2 with n Ce on cation sites, in a cell of 32 formula units, as a (111) film at +2% strain: the number n changes", "Hf0.5Zr0.5O2 with 4 X on cation sites, in a cell of 32 formula units, as a (111) film at +2% strain: the element X changes", "Hf0.5Zr0.5O2 with 4 Ce on cation sites, in a cell of 32 formula units, as a (111) film: the strain changes", "Fluorite oxides with 4 Ce on cation sites, in a cell of 32 formula units, as a (111) film at +2% strain: the host changes"], "method": "Plane-wave PAW DFT in our DFT code, at 0 K, in a neutral periodic cell of 32 formula units, Hf14Zr14Ce4O64, with a smooth cutoff centred at 570 eV (510 in HSE06). Structures were searched with the learned potential PET-MAD, and relaxed on the forces of r²SCAN+rVV10. The cations are in one fixed quasi-random arrangement. The search for the tetragonal phase leans against forms in which Hf and Zr lose their eighth bond, so such a form can lie lower. The film is a bulk cell with no surfaces, whose plane is held at this strain from the same composition's stress-free polar phase (positive is tensile). It can stretch and shear out of that plane. The other phases are clamped to that plane, each in the lowest of the orientations that fit it best. One that wasn't found may last in an orientation that fits less well. Values in r²SCAN, PBEsol and LDA are each relaxed again in that functional, on its own lattice. Gaps are between the last filled and the first empty level on four k-points that include Γ, after a search for lower electronic states, and HSE06's are on the r²SCAN+rVV10 structures. Optical permittivities and Born charges are by perturbation theory, on k-points that our DFT code refines. The ions' harmonic response, the stiffness and the Berry phases are by finite differences on the k-point (¼, ¼, ¼).", "definitions": "Permittivities are relative and at fixed strain, stiffnesses are at fixed field, and piezoelectric constants are the proper ones. All are those of one domain, with no part from moving walls, hopping defects or a change of phase. Axes 1, 2 and 3 are x, y and z, which lie along or near each cell's a, b and c. In the polar phase a is the long axis, and c points along the polarisation as counted from the fluorite structure. The tetragonal phase has a cell like the fluorite's, and its fourfold axis is that of its largest shift, which is usually a. d33f is along the normal of the film, with the plane across it clamped. A mean is a third of the trace. Stiffnesses are the slopes of the stress in the strained state, and C13 is that of σ3. The effective polar frequency is that at which one vibration with all the Born charges' strength would give the ions' part of the permittivity. The shifts are means along axis 3, for a field or a strain along it, and linearity is tested only there. Coordinations are Hoppe's effective ones.", "known_errors": ["Mean errors of r²SCAN+rVV10 against measurements at room temperature, with marks that were set beforehand: monoclinic and polar fluorites' static permittivity, 17% on 4 values (mark 25%); bulk yttria-stabilised zirconia's static permittivity, 21% on 4 values (mark 20%) and 44% on 1 change with doping, which misses; doped tetragonal and cubic films' static permittivity, 41% on 6 values (mark 25%), which misses; yttria-stabilised zirconia's optical permittivity, 9% on 1 value (mark 10%).", "For HfO2 and its alloys alone, the sizes were off by these amounts: static permittivity −31 to +145% (8 values).", "For ZrO2 and its alloys alone, the sizes were off by these amounts: static permittivity −11 to +27% (6 values); optical permittivity +9% (1 value).", "Laboratories differ by up to about half on these permittivities. Stiffnesses, piezoelectric constants, strained films and uncompensated vacancies weren't checked against measurements.", "Against denser k-meshes, in one or two doped cells, the semilocal permittivities, stiffnesses and e33 moved by 0.2% at most, and the shears' e by under 2%, but the one k-point splits tetragonal HfO2's two equal principal values by up to 6%.", "In 16 polar cells VASP, along our DFT code's patterns of shifts, differed on average by 2.9% in the ions' part of ε33, 3.7% in e33 and 0.6% in C33.", "In 3 doped hafnias, the standard deviation between two or three quasi-random arrangements was 0 to 2% in the monoclinic phase's mean static permittivity, 1 to 5% in the polar one's, 18 to 39% in the tetragonal one's and 7 to 43% in e33.", "In 5 doped zirconias, the standard deviation between two or three quasi-random arrangements was 0 to 1% in the monoclinic phase's mean static permittivity, 1 to 10% in the polar one's, 2 to 7% in the tetragonal one's and 3 to 32% in e33."], "doubts": ["Some of these results are doubtful; see the notes after them."], "phases": {"polar orthorhombic (Pca2₁)": {"mean_static_permittivity": {"r²SCAN+rVV10": 28.2, "r²SCAN": 29.4, "PBEsol": 29.9, "LDA": 27.9}, "static_permittivity_normal_to_the_film": {"r²SCAN+rVV10": 26.6, "r²SCAN": 27.7, "PBEsol": 28.1, "LDA": 26.4}, "static_permittivity_11_22_33": {"r²SCAN+rVV10": [23.3, 29.9, 31.3], "r²SCAN": [23.8, 31.5, 33.0], "PBEsol": [24.9, 32.2, 32.7], "LDA": [23.6, 29.8, 30.4]}, "mean_optical_permittivity": {"r²SCAN+rVV10": 5.16, "r²SCAN": 5.13, "PBEsol": 5.66, "LDA": 5.66}, "e33_C_per_m2": {"r²SCAN+rVV10": -1.53, "r²SCAN": -1.54, "PBEsol": -1.4, "LDA": -1.4}, "e31_C_per_m2": {"r²SCAN+rVV10": -2.36, "r²SCAN": -2.98, "PBEsol": -2.18, "LDA": -1.49}, "e32_C_per_m2": {"r²SCAN+rVV10": -1.73, "r²SCAN": -1.88, "PBEsol": -1.61, "LDA": -1.39}, "e15_C_per_m2": {"r²SCAN+rVV10": -0.35, "r²SCAN": -0.47, "PBEsol": -0.33, "LDA": -0.18}, "e24_C_per_m2": {"r²SCAN+rVV10": 0.65, "r²SCAN": 0.61, "PBEsol": 0.7, "LDA": 0.75}, "d33f_pm_per_V": {"r²SCAN+rVV10": -1.43, "r²SCAN": -1.86, "PBEsol": -0.99, "LDA": -0.42}, "C11_C22_C33_GPa": {"r²SCAN+rVV10": [289, 368, 364], "r²SCAN": [247, 361, 359], "PBEsol": [283, 355, 353], "LDA": [332, 378, 373]}, "C23_C13_C12_GPa": {"r²SCAN+rVV10": [120, 85, 109], "r²SCAN": [115, 67, 91], "PBEsol": [119, 88, 109], "LDA": [131, 111, 132]}, "C44_C55_C66_GPa": {"r²SCAN+rVV10": [79, 64, 99], "r²SCAN": [77, 53, 92], "PBEsol": [73, 59, 93], "LDA": [78, 69, 103]}, "gap_eV": {"r²SCAN+rVV10": 2.21, "r²SCAN": 2.19, "PBEsol": 1.94, "LDA": 1.99, "HSE06": 3.74}, "lattice_constants_A": {"r²SCAN+rVV10": [5.332, 5.139, 5.159], "r²SCAN": [5.351, 5.15, 5.172], "PBEsol": [5.319, 5.132, 5.15], "LDA": [5.269, 5.096, 5.111]}, "what_explains_them_in_r²SCAN+rVV10": {"angles_deg": [91.4, 91.4, 91.3], "volume_per_cation_site_A3": 35.31, "density_g_per_cm3": 7.878, "by_element": {"Ce": {"coordination": 6.7, "bond_A": 2.282, "bader_charge_e": 2.41, "mean_born_charge_e": 5.49, "shift_against_O_pm_per_MV_per_cm": 1.39, "shift_against_O_pm_per_percent_of_strain": -1.63}, "Hf": {"coordination": 6.7, "bond_A": 2.147, "bader_charge_e": 2.74, "mean_born_charge_e": 5.31, "shift_against_O_pm_per_MV_per_cm": 1.04, "shift_against_O_pm_per_percent_of_strain": -1.06}, "Zr": {"coordination": 6.6, "bond_A": 2.156, "bader_charge_e": 2.69, "mean_born_charge_e": 5.38, "shift_against_O_pm_per_MV_per_cm": 1.12, "shift_against_O_pm_per_percent_of_strain": -1.07}, "O": {"coordination": 3.3, "bond_A": 2.163, "bader_charge_e": -1.34, "mean_born_charge_e": -2.68}}, "mean_stress_in_the_plane_GPa": 6.5, "anions'_mean_polar_shift_A": 0.247, "effective_polar_frequency_per_cm": 271, "ions'_part_of_the_permittivity_33": {"linear": 26.2, "between fields of ±1 MV/cm": 26.3}, "with_the_ions_clamped": {"e33_C_per_m2": 0.61, "C33_GPa": 405}, "ions'_part_of_e33_C_per_m2": {"linear": -2.13, "between strains of ±0.5%": -2.14}}}, "tetragonal (P4₂/nmc)": {"orientation": "It has its fourfold axis at about 55° to the film's normal.", "mean_static_permittivity": {"r²SCAN+rVV10": 32.4, "r²SCAN": 33.8, "PBEsol": 34.1, "LDA": 32.0}, "static_permittivity_normal_to_the_film": {"r²SCAN+rVV10": 29.8, "r²SCAN": 31.4, "PBEsol": 31.8, "LDA": 28.8}, "static_permittivity's_principal_values": {"r²SCAN+rVV10": [21.9, 35.4, 40.0], "r²SCAN": [22.3, 36.9, 42.2], "PBEsol": [23.6, 37.2, 41.3], "LDA": [23.0, 34.8, 38.1]}, "mean_optical_permittivity": {"r²SCAN+rVV10": 5.16, "r²SCAN": 5.14, "PBEsol": 5.67, "LDA": 5.68}, "gap_eV": {"r²SCAN+rVV10": 2.41, "r²SCAN": 2.37, "PBEsol": 2.13, "LDA": 2.18, "HSE06": 3.91}, "lattice_constants_A": {"r²SCAN+rVV10": [5.259, 5.157, 5.139], "r²SCAN": [5.278, 5.17, 5.15], "PBEsol": [5.242, 5.15, 5.131], "LDA": [5.19, 5.11, 5.094]}, "share_of_Hf_and_Zr_with_eight_bonds_of_those_that_vacancies_allow": {"r²SCAN+rVV10": 0.32, "r²SCAN": 0.25, "PBEsol": 0.32, "LDA": 0.39}, "what_explains_them_in_r²SCAN+rVV10": {"angles_deg": [91.4, 92.5, 91.9], "volume_per_cation_site_A3": 34.78, "density_g_per_cm3": 7.998, "by_element": {"Ce": {"coordination": 7.3, "bond_A": 2.3, "bader_charge_e": 2.41, "mean_born_charge_e": 5.44, "shift_against_O_pm_per_MV_per_cm": 0.99}, "Hf": {"coordination": 6.3, "bond_A": 2.125, "bader_charge_e": 2.73, "mean_born_charge_e": 5.29, "shift_against_O_pm_per_MV_per_cm": 1.21}, "Zr": {"coordination": 6.6, "bond_A": 2.158, "bader_charge_e": 2.7, "mean_born_charge_e": 5.42, "shift_against_O_pm_per_MV_per_cm": 1.44}, "O": {"coordination": 3.3, "bond_A": 2.159, "bader_charge_e": -1.34, "mean_born_charge_e": -2.68}}, "mean_stress_in_the_plane_GPa": 2.5, "anions'_mean_tetragonal_shift_along_a_b_c_A": [0.28, 0.02, 0.05], "effective_polar_frequency_per_cm": 249, "ions'_part_of_the_permittivity_33": {"linear": 31.2, "between fields of ±1 MV/cm": 31.3}}}, "monoclinic (P2₁/c)": {"orientation": "It has its long axis (when stress-free) at about 55° to the film's normal, its twofold axis at about 55° to the film's normal and the normal within its obtuse angle.", "mean_static_permittivity": {"r²SCAN+rVV10": 22.1, "r²SCAN": 22.5, "PBEsol": 23.0, "LDA": 21.8}, "static_permittivity_normal_to_the_film": {"r²SCAN+rVV10": 22.9, "r²SCAN": 23.3, "PBEsol": 23.7, "LDA": 22.5}, "static_permittivity's_principal_values": {"r²SCAN+rVV10": [19.7, 22.7, 24.0], "r²SCAN": [19.6, 23.4, 24.5], "PBEsol": [20.0, 23.8, 25.2], "LDA": [19.3, 22.4, 23.8]}, "mean_optical_permittivity": {"r²SCAN+rVV10": 5.15, "r²SCAN": 5.11, "PBEsol": 5.63, "LDA": 5.64}, "gap_eV": {"r²SCAN+rVV10": 2.52, "r²SCAN": 2.49, "PBEsol": 2.23, "LDA": 2.26, "HSE06": 4.12}, "lattice_constants_A": {"r²SCAN+rVV10": [5.156, 5.363, 5.021], "r²SCAN": [5.179, 5.373, 5.033], "PBEsol": [5.147, 5.359, 5.009], "LDA": [5.096, 5.321, 4.972]}, "what_explains_them_in_r²SCAN+rVV10": {"angles_deg": [90.3, 95.1, 90.8], "volume_per_cation_site_A3": 34.56, "density_g_per_cm3": 8.048, "by_element": {"Ce": {"coordination": 6.6, "bond_A": 2.255, "bader_charge_e": 2.4, "mean_born_charge_e": 5.61, "shift_against_O_pm_per_MV_per_cm": 0.65}, "Hf": {"coordination": 6.7, "bond_A": 2.133, "bader_charge_e": 2.72, "mean_born_charge_e": 5.26, "shift_against_O_pm_per_MV_per_cm": 0.62}, "Zr": {"coordination": 6.6, "bond_A": 2.145, "bader_charge_e": 2.68, "mean_born_charge_e": 5.33, "shift_against_O_pm_per_MV_per_cm": 0.65}, "O": {"coordination": 3.3, "bond_A": 2.147, "bader_charge_e": -1.33, "mean_born_charge_e": -2.67}}, "mean_stress_in_the_plane_GPa": -1.4, "effective_polar_frequency_per_cm": 320, "ions'_part_of_the_permittivity_33": {"linear": 17.8, "between fields of ±1 MV/cm": 17.8}}}}, "changes": {"from": "Hf0.5Zr0.5O2 with Ce on 12.5% of the cation sites, as a (111) film at 0% biaxial strain", "the polar phase's static permittivity normal to the film": {"r²SCAN+rVV10": 1.0, "r²SCAN": 1.2, "PBEsol": 0.9, "LDA": 0.9, "methods_agree_on_the_sign": "yes"}, "the polar phase's e33, in C/m²": {"r²SCAN+rVV10": 0.04, "r²SCAN": -0.15, "PBEsol": 0.04, "LDA": 0.2, "methods_agree_on_the_sign": "no"}, "the polar phase's d33 with its plane clamped, in pm/V": {"r²SCAN+rVV10": 1.08, "r²SCAN": 1.0, "PBEsol": 1.27, "LDA": 1.35, "methods_agree_on_the_sign": "yes"}, "the tetragonal phase's static permittivity normal to the film, with its fourfold axis at about 55° to the film's normal": {"r²SCAN+rVV10": -7.5, "r²SCAN": -8.2, "PBEsol": -6.9, "LDA": -15.0, "methods_agree_on_the_sign": "yes", "note": "In at least one method the other case's tetragonal cell is far from its pure phase."}}, "r²SCAN+rVV10_structure_of_the_polar_phase": {"cell_A": [[10.663, -0.114, -0.135], [-0.126, 10.276, -0.135], [-0.126, -0.114, 10.316]], "fractional_positions": {"Ce": "0.9900 0.9978 0.9957; 0.7603 0.5010 0.7465; 0.4890 0.4964 0.4954; 0.5062 0.2470 0.2398", "Hf": "0.9854 0.9893 0.5024; 0.0166 0.7556 0.2488; 0.9849 0.4886 0.4964; 0.0160 0.2624 0.7473; 0.7364 0.7613 0.5002; 0.7366 0.2508 0.4986; 0.5155 0.7616 0.7562; 0.5150 0.7607 0.2468; 0.4836 0.4947 0.9976; 0.5132 0.2532 0.7473; 0.2651 0.9898 0.2564; 0.2351 0.7554 0.9998; 0.2330 0.7581 0.5019; 0.2357 0.2638 0.0019", "Zr": "0.0174 0.7540 0.7440; 0.9852 0.4900 0.0040; 0.0135 0.2573 0.2530; 0.7638 0.9959 0.7481; 0.7704 0.9910 0.2542; 0.7362 0.7596 0.0082; 0.7658 0.4917 0.2521; 0.7365 0.2605 0.9974; 0.4825 0.9885 0.0003; 0.4838 0.9844 0.5061; 0.2649 0.9938 0.7515; 0.2664 0.4927 0.7515; 0.2617 0.4985 0.2477; 0.2342 0.2545 0.5033", "O": "0.8569 0.8613 0.8734; 0.8872 0.8574 0.6247; 0.8638 0.8565 0.3776; 0.8846 0.8536 0.1317; 0.9366 0.5995 0.8311; 0.8271 0.5961 0.5610; 0.9343 0.5916 0.3211; 0.8185 0.5928 0.0735; 0.8700 0.3540 0.8768; 0.8902 0.3547 0.6198; 0.8631 0.3556 0.3749; 0.8869 0.3613 0.1278; 0.9280 0.0991 0.8117; 0.8190 0.0875 0.5672; 0.9369 0.0916 0.3291; 0.8202 0.1016 0.0841; 0.6102 0.8980 0.8784; 0.6354 0.8901 0.6275; 0.6124 0.8850 0.3808; 0.6359 0.8938 0.1300; 0.6753 0.6671 0.8378; 0.5873 0.6556 0.5968; 0.6763 0.6520 0.3320; 0.5693 0.6588 0.0788; 0.6047 0.3866 0.8765; 0.6364 0.3747 0.6237; 0.6246 0.3863 0.3724; 0.6369 0.3960 0.1187; 0.6823 0.1594 0.8190; 0.5697 0.1500 0.5758; 0.6835 0.1464 0.3294; 0.5774 0.1528 0.0608; 0.3620 0.8579 0.8774; 0.3864 0.8551 0.6291; 0.3591 0.8525 0.3774; 0.3869 0.8608 0.1278; 0.4349 0.5944 0.8256; 0.3180 0.5990 0.5787; 0.4273 0.5991 0.3125; 0.3186 0.5967 0.0683; 0.3601 0.3593 0.8740; 0.3817 0.3504 0.6280; 0.3524 0.3626 0.3722; 0.3804 0.3696 0.1176; 0.4292 0.0941 0.8279; 0.3180 0.0901 0.5790; 0.4290 0.0805 0.3359; 0.3268 0.1052 0.0895; 0.1189 0.8831 0.8693; 0.1361 0.8918 0.6222; 0.1117 0.8913 0.3761; 0.1439 0.8864 0.1287; 0.1831 0.6535 0.8248; 0.0720 0.6545 0.5734; 0.1790 0.6571 0.3272; 0.0710 0.6581 0.0767; 0.1149 0.3911 0.8763; 0.1349 0.3924 0.6250; 0.1103 0.3906 0.3760; 0.1349 0.3977 0.1238; 0.1762 0.1506 0.8353; 0.0714 0.1547 0.5791; 0.1825 0.1534 0.3284; 0.0779 0.1681 0.0829"}}, "notes_on_the_results": {"doubts": ["In every method the tetragonal cell has distorted with the cell's own period, and only 25 to 39% of the Hf and Zr that could have eight bonds keep them. That can halve its permittivity."]}, "run_times": ["one phase's search with PET-MAD, and its r²SCAN+rVV10 relaxations in our DFT code, 3 runs (96 atoms): 217 to 258 s each on 4 vCPUs (AMD EPYC).", "one phase's search with PET-MAD, and its r²SCAN+rVV10 relaxations in our DFT code, 3 runs (96 atoms): 190 to 460 s each on 8 vCPUs (AMD EPYC, Intel Xeon).", "one phase's r²SCAN+rVV10 relaxations in our DFT code as a clamped film, with starts and steps from PET-MAD, 3 runs (96 atoms): 178 to 853 s each on 8 vCPUs (AMD EPYC, Intel Xeon).", "r²SCAN+rVV10 relaxations and responses to fields and strains, for 3 phases, in our DFT code (96 atoms): 6,652 s on 16 vCPUs (Intel Xeon).", "the phases relaxed again in r²SCAN, in our DFT code, with steps from PET-MAD (96 atoms): 323 s on 8 vCPUs (Intel Xeon).", "r²SCAN relaxations and responses to fields and strains, for 3 phases, in our DFT code (96 atoms): 2,906 s on 16 vCPUs (Intel Xeon).", "the phases relaxed again in PBEsol, in our DFT code, with steps from PET-MAD (96 atoms): 238 s on 8 vCPUs (Intel Xeon).", "PBEsol relaxations and responses to fields and strains, for 3 phases, in our DFT code (96 atoms): 5,131 s on 16 vCPUs (Intel Xeon).", "the phases relaxed again in LDA, in our DFT code, with steps from PET-MAD (96 atoms): 230 s on 8 vCPUs (Intel Xeon).", "LDA relaxations and responses to fields and strains, for 3 phases, in our DFT code (96 atoms): 2,946 s on 16 vCPUs (Intel Xeon).", "HSE06 single points in our DFT code, with a search for lower electronic states (96 atoms): 41 s on one H100."]}